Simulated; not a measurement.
{"formula": "Cu2Au3Zn3", "space_group": "P-62m", "property": "plasma frequency and Fermi velocity", "method": {"name": "r²SCAN", "program": "The DFT code and BoltzTraP2 26.3.1", "known_error": "In our tests on 28 metals, its plasma frequencies missed the measured ones by 13% in the median and were mostly too high, most of all in the magnets Fe and FeSn, at 1.7 and 2.6 times the measured."}, "notes": ["BoltzTraP2 interpolated the bands from 357 irreducible k-points. The sums over the Fermi surface are at 300 K, without spin–orbit coupling. The plasma frequency is Drude's, unscreened. All electrons are taken to have one mean free path λ, which isn't calculated. Correlations that make electrons heavier are left out."], "values": {"plasma_frequency_eV": 6.83, "rms_fermi_velocity_1e5_m_per_s": 10.2, "resistivity_times_mean_free_path_1e-16_ohm_m2": 11.3, "lowest_plasma_frequency_eV": 6.37, "highest_plasma_frequency_eV": 7.68, "resistivity_times_mean_free_path_along_best_axis_1e-16_ohm_m2": 8.54, "resistivity_times_mean_free_path_along_worst_axis_1e-16_ohm_m2": 13.5}, "structure": {"cell": {"a": 7.035, "c": 2.852}, "sites": [["Cu", "2c", "1/3", "2/3", 0], ["Au", "3g", 0.3483, 0, 0.5], ["Zn", "3f", 0.7149, 0, 0]], "relaxed_in": "r²SCAN", "starting_structure": "a calculated one from the Alexandria database"}, "ground_state": {"method": "r²SCAN", "program": "dft", "energy_above_hull_meV_per_atom": 38, "magnetic_order": "none"}, "notes_on_the_results": {"notes": ["The plasma frequency is 6.37 eV in the ab plane and 7.68 along c, with a root mean square of 6.83. On their own k-mesh, these sums have 0.26 states per eV and atom at the Fermi level.", "The resistivity times λ is 13.5 × 10⁻¹⁶ Ω m² in the ab plane and 8.54 along c, with a harmonic mean of 11.3."]}, "run_times": {"this_property": ["r²SCAN single point with band energies, 2 runs (8 atoms, 504 k-points): 22 s (bands at 72 k-points) and 34 s (bands at 168 k-points) on 4 vCPUs (AMD EPYC).", "r²SCAN single point with band energies, 3 runs (8 atoms, 504 k-points): from 18 s to 24 s (both of those: bands at 320 k-points) on 16 vCPUs (AMD EPYC), summing to 62 s.", "BoltzTraP2, band interpolation and Boltzmann transport, 3 runs (8 atoms, 5 bands): from 8 s (168 irreducible k-points) to 14 s (357 irreducible k-points) on 4 vCPUs (AMD EPYC), summing to 31 s.", "Together these used 22 vCPU-minutes."]}}